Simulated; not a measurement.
{"material": "A free film of non-polar orthorhombic (Pbcn) ZrO2 with (010) faces, 6 layers of cations thick, at its crystal's own lattice, with 2 × (H2O taken up) on each face of the cell", "series": ["A free film of ZrO2 with faces that come from the fluorite cube's {100}, 6 layers of cations thick, at its crystal's own lattice, with 2 × (H2O taken up) on each face of the cell. What changes is the phase and its face.", "A free film of non-polar orthorhombic (Pbcn) ZrO2 with (010) faces, 6 layers of cations thick, at its crystal's own lattice, with both faces ended alike. What changes is the ending.", "A free film of a compound in the phase non-polar orthorhombic (Pbcn) with (010) faces, 6 layers of cations thick, at its crystal's own lattice, with 2 × (H2O taken up) on each face of the cell. What changes is the compound.", "A free film of non-polar orthorhombic (Pbcn) ZrO2 with (010) faces, 6 layers of cations thick, at its crystal's own lattice, with n × (H2O taken up) on each face of the cell. What changes is the number n."], "method": "Plane-wave PAW DFT in VASP 6.6.1, with static nuclei and a 600 eV cutoff, on a neutral periodic film of Zr12O28H8 with 14 Å of vacuum and a dipole correction. It was cut from the crystal's r²SCAN+rVV10 structure (indexed on a cell of 5.029, 5.615 and 5.183 Å at 90.0°, 90.0° and 90.0°), with a face of 5.029 × 5.183 Å at 90.0°. Energies are on a 2×2 k-mesh that is shifted off Γ. Levels are on a 2×2 one with Γ, which can miss a band's edge, and so are HSE06's energies, as differences from r²SCAN+rVV10's. One-shot HSE06 is HSE06's energy and levels on r²SCAN+rVV10's orbitals, without self-consistency. There is no vibrational energy, substrate or electrode. The learned potential PET-MAD, with an electrostatic term of ours, relaxed 740 arrangements of a face on 2 cuts of the crystal, with the inside held, and then 112 whole films. It also relaxed 7 starts made from the forms that like films take at another thickness or strain, in a smaller cell or in a like compound. This film comes from such a start. With steps from PET-MAD, r²SCAN+rVV10 relaxed 11 structures, and this is the lowest that keeps the phase. The others ended -0.72, -1.20, -1.36, -1.36, -1.39, -1.39, -1.39, -1.52, -1.52 and -1.52 eV from it. One that only DFT keeps may have little or no barrier against leaving its phase. No larger cell was searched, and no other phase unless this film or a like one fell into it. Every atom was free, with no symmetry. The other functionals' values are single points on that structure and on its crystal's. By our own marks, a film keeps its phase if at most a twentieth of its middle layers' bonds break, as few are new, and as vectors they lie within 0.35 Å of the crystal's on average. A bond that moves by over 1.2 Å counts as broken.", "known_errors": ["r²SCAN+rVV10's adsorption energies of water, with no vibrations, against 10 heats measured on oxides' powders: 39% off on average (our mark is 25%), and 10 are too large in size; the changes between them are 59% off (mark 50%), and 26 of 33 go the right way. This missed our marks.", "r²SCAN+rVV10's adsorption energies of water and ammonia, with no vibrations, against 6 from thermal desorption off single faces of TiO2 and MgO: 24% off on average (our mark is 25%), and 5 are too large in size; the changes between them are 40% off (mark 50%), and 6 of 6 go the right way. This met our marks.", "r²SCAN+rVV10's surface energies with water, against 7 measured on powders: 62% off on average (our mark is 25%), and 0 are too large in size; the changes between them are 92% off (mark 50%), and 13 of 17 go the right way. This missed our marks.", "The crystals' ionisation energies in HSE06, one-shot or self-consistent, against 9 from photoemission on oxides and GaN: 7% off on average (our mark is 10%), and 3 are too large in size; the changes between them are 71% off (mark 50%), and 24 of 27 go the right way. This missed our marks.", "A search with twice the effort, from another seed, found a lower form, by over 0.02 J/m², in 3 of 34 films with an ending or moved ions that keep their phase. The largest gain was 0.09 J/m², or 8% of their mean surface energy.", "The records give the forms so found, but a film with no such start may have missed as much.", "With hydrogen on the faces, the levels depend on which of several nearly tied arrangements is lowest. In 33 of our first 94 watered films with several forms, those within 0.1 eV of each other differed by over 0.5 eV in the vacuum's step, and by up to 1.9 eV, or 30% of an ionisation energy.", "In PBEsol, Quantum ESPRESSO's energies for each area differ from VASP's by 1.1% on average, in 82 of our bare films.", "On average over the 319 of our bare ZrO2 films that had both, one-shot HSE06 differs from self-consistent HSE06 by 0.2% in the energy for each area, +0.05 eV (+0.6%) in the ionisation energy and +0.12 eV (+2.4%) in the gap."], "doubts": ["Some of these results are doubtful; see the notes after them."], "thickness_at_the_crystal's_density_nm": 1.68, "r²SCAN+rVV10_phase": "Of the 36 bonds that its middle has as cut, it has broken 0, and it has made 0 new. As vectors they lie 0.06 Å from the crystal's. The coordination there is 5.8. So it keeps its phase. It is only metastable, as another film that was found lies 1.52 eV a cell (127 meV per cation) lower in r²SCAN+rVV10, at the same lattice. Of the 36 bonds that that one's middle has as cut, it has broken 0, and it has made 6 new. As vectors they lie 0.38 Å from the crystal's. The coordination there is 6.6. So it has left its phase, as it was cut. Of the compound's crystals that we calculated, each turned and strained to fit, the nearest to its middle is monoclinic (P2₁/c), with the atoms a root-mean-square 0.18 Å off, and the next is non-polar orthorhombic (Pbcn), at 0.29 Å. That is no close fit.", "energies": {"about": "The film's energy over that of its crystal and the gases, for the area of its two faces, so it's their mean. The cell takes up 4 H2O, as free molecules at 0 K.", "surface_energy_J_per_m2": {"r²SCAN+rVV10": -0.034, "r²SCAN": -0.078, "PBEsol": -0.142, "LDA": -0.394, "one-shot HSE06": 0.015, "HSE06": 0.01}, "the_compound's_usual_phase": "monoclinic (P2₁/c)", "the_film's_energy_over_that_phase's_crystal_and_the_gases_meV_per_cation": {"r²SCAN+rVV10": 133.2, "r²SCAN": 104.7, "PBEsol": 121.0, "LDA": 91.3, "one-shot HSE06": 112.5, "HSE06": 114.7}, "its_own_crystal's_part_of_that_meV_per_cation": {"r²SCAN+rVV10": 142.5, "r²SCAN": 125.9, "PBEsol": 159.5, "LDA": 198.1, "one-shot HSE06": 108.6, "HSE06": 112.1}, "coverage": "7.67 × (H2O taken up) per nm²"}, "r²SCAN+rVV10_stress": {"about": "The film's stress beyond its crystal's, as the mean of its two faces. It's positive where a face would shrink, and x is along the cell's first axis.", "surface_stress_N_per_m": {"xx": 1.88, "yy": -1.29, "xy": 0.1}}, "levels_eV": {"the_top's_vacuum_over_the_bottom's": {"r²SCAN+rVV10": 0.0, "r²SCAN": 0.01, "PBEsol": 0.01, "LDA": 0.01, "HSE06": 0.01}, "about_the_edges": "Against the vacuum beside each face. The film's own edges are its last filled and first empty levels, wherever in the film they lie. The crystal's edges are those of the bulk, placed by the mean potential at the middle layers' cations, so they leave out surface states and confinement.", "the_film's_own_edges": {"r²SCAN+rVV10": {"top": {"ionisation_energy": 6.31, "electron_affinity": 1.4}, "bottom": {"ionisation_energy": 6.3, "electron_affinity": 1.39}, "gap": 4.91}, "one-shot HSE06": {"top": {"ionisation_energy": 7.08, "electron_affinity": 0.94}, "bottom": {"ionisation_energy": 7.07, "electron_affinity": 0.93}, "gap": 6.14}, "HSE06": {"top": {"ionisation_energy": 7.07, "electron_affinity": 1.02}, "bottom": {"ionisation_energy": 7.07, "electron_affinity": 1.01}, "gap": 6.05}}, "the_crystal's_edges": {"r²SCAN+rVV10": {"top": {"ionisation_energy": 6.29, "electron_affinity": 1.21}, "bottom": {"ionisation_energy": 6.28, "electron_affinity": 1.2}, "gap": 5.08}, "one-shot HSE06": {"top": {"ionisation_energy": 7.04, "electron_affinity": 0.7}, "bottom": {"ionisation_energy": 7.03, "electron_affinity": 0.69}, "gap": 6.34}, "HSE06": {"top": {"ionisation_energy": 7.05, "electron_affinity": 0.8}, "bottom": {"ionisation_energy": 7.04, "electron_affinity": 0.79}, "gap": 6.25}}}, "r²SCAN+rVV10_structure": {"about": "Coordinations are Hoppe's effective ones, with their weighted bond lengths. An anion's charge is Bader's, with its hydrogens'. A face's anions are those down to 1.2 Å under its outer layer of cations. As cut, each layer has cations at more than one height, and the spacings are between the layers' mean heights, not between single planes.", "space_group_within_0.05_A": "Pc", "its_cut_leaves_two_like_faces": true, "the_crystal": {"coordination": 5.7, "bond_A": 2.096, "bader_charge_e": 2.69, "anions": ["8 O on 3 cations at 2.11 Å, -1.34 e"]}, "layers_of_cations_from_the_top": {"coordination": [5.7, 5.7, 5.8, 5.8, 5.7, 5.7], "bond_A": [2.095, 2.096, 2.096, 2.096, 2.096, 2.095], "bader_charge_e": [2.69, 2.69, 2.69, 2.69, 2.69, 2.69]}, "spacings_between_them_A": [2.857, 2.837, 2.832, 2.837, 2.857], "their_changes_from_the_crystal's_percent": [1.8, 1.0, 0.9, 1.0, 1.8], "each_face's_anions_and_any_foreign_ones_inside": {"top": ["1 O on 2 cations at 2.00 Å, -1.28 e", "2 O on 3 cations at 2.13 Å, -1.35 e", "1 OH on 1 cation at 2.12 Å, -0.71 e", "1 OH on 2 cations at 2.14 Å, -0.70 e", "1 OH2 on 1 cation at 2.34 Å, +0.00 e"], "bottom": ["1 O on 2 cations at 2.00 Å, -1.28 e", "2 O on 3 cations at 2.13 Å, -1.35 e", "1 OH on 1 cation at 2.12 Å, -0.71 e", "1 OH on 2 cations at 2.14 Å, -0.70 e", "1 OH2 on 1 cation at 2.34 Å, +0.00 e"]}, "cell_A": [[5.029, 0.0, 0.0], [0.0, 5.183, 0.0], [0.0, 0.0, 34.1]], "fractional_positions": {"H": "0.1952 0.1920 0.7944; 0.7402 0.5639 0.7742; 0.4558 0.2437 0.7693; 0.0632 0.7304 0.7356; 0.0633 0.2287 0.2643; 0.4562 0.7417 0.2307; 0.7400 0.0620 0.2257; 0.1960 0.6874 0.2056", "O": "0.2802 0.1450 0.7702; 0.7349 0.3888 0.7648; 0.7949 0.9178 0.7316; 0.2085 0.6035 0.7312; 0.2919 0.0880 0.6867; 0.7462 0.4363 0.6808; 0.7291 0.9337 0.6493; 0.2851 0.5799 0.6489; 0.2208 0.0659 0.6006; 0.7664 0.4242 0.5983; 0.7728 0.9216 0.5666; 0.2237 0.5619 0.5666; 0.2765 0.0592 0.5167; 0.7302 0.4207 0.5157; 0.7301 0.9207 0.4841; 0.2764 0.5591 0.4833; 0.2237 0.0617 0.4333; 0.7727 0.4215 0.4332; 0.7665 0.9239 0.4015; 0.2211 0.5655 0.3993; 0.2851 0.0791 0.3510; 0.7294 0.4330 0.3506; 0.7459 0.9353 0.3191; 0.2917 0.5867 0.3132; 0.2085 0.1018 0.2686; 0.7950 0.4164 0.2683; 0.7349 0.8869 0.2351; 0.2808 0.6426 0.2299", "Zr": "0.9854 0.2479 0.7196; 0.5182 0.7546 0.6973; 0.4954 0.2502 0.6344; 0.9959 0.7392 0.6149; 0.0000 0.2391 0.5509; 0.5021 0.7370 0.5320; 0.5020 0.2370 0.4678; 0.9999 0.7389 0.4490; 0.9961 0.2389 0.3850; 0.4957 0.7496 0.3654; 0.5181 0.2537 0.3026; 0.9853 0.7465 0.2804"}}, "notes_on_the_results": {"doubts": ["ZrO2's free Pbcn crystal isn't quite a minimum in r²SCAN+rVV10. ", "Any faces with which it leaves its phase are passed over, so its faces needn't be those that it has at other thicknesses.", "No barrier towards the lower film was calculated, so this one may only rest on a shoulder on the way there.", "The bare film keeps its phase only on another cut, whose energy is far higher, so no change from it is given."]}, "run_times": ["a crystal's r²SCAN+rVV10 relaxation in VASP, with steps from PET-MAD, 10 runs (12 to 24 atoms): 274 to 1,537 s each on 16 vCPUs (AMD EPYC, Intel Xeon).", "a search of the faces with the learned potential PET-MAD, 6 runs (36 to 48 atoms): 171 to 483 s each on 16 vCPUs (AMD EPYC, Intel Xeon).", "a film's r²SCAN+rVV10 relaxation in VASP, with steps from PET-MAD, 24 runs (36 to 48 atoms): 318 to 2,264 s each on 16 vCPUs (AMD EPYC, Intel Xeon).", "relaxations with the learned potential PET-MAD, 5 runs (36 to 48 atoms): 48 to 78 s each on 8 vCPUs (AMD EPYC, Intel Xeon).", "a film's single points in VASP, in r²SCAN+rVV10, r²SCAN, PBEsol and the LDA, with Bader's charges by critic2, 2 runs (36 to 48 atoms): 441 to 827 s each on 16 vCPUs (AMD EPYC, Intel Xeon).", "a film's one-shot HSE06 single point in VASP, after one in r²SCAN+rVV10, 2 runs (36 to 48 atoms): 395 to 557 s each on 16 vCPUs (AMD EPYC).", "a film's HSE06 single point in VASP, after one in r²SCAN+rVV10, 2 runs (36 to 48 atoms): 1,904 to 4,353 s each on 32 vCPUs (AMD EPYC).", "a crystal's single points in VASP, in r²SCAN+rVV10, r²SCAN, PBEsol and the LDA, with Bader's charges by critic2 (12 atoms): 255 s on 8 vCPUs (AMD EPYC).", "a crystal's one-shot HSE06 single point in VASP, after one in r²SCAN+rVV10, 3 runs (12 atoms): 153 to 199 s each on 8 vCPUs (AMD EPYC).", "a crystal's HSE06 single point in VASP, after one in r²SCAN+rVV10 (12 atoms): 517 s on 16 vCPUs (Intel Xeon).", "a crystal's single points in VASP, in r²SCAN+rVV10, r²SCAN, PBEsol and the LDA, with Bader's charges by critic2, 2 runs (12 atoms): 179 to 256 s each on 16 vCPUs (AMD EPYC).", "a crystal's HSE06 single point in VASP, after one in r²SCAN+rVV10, 2 runs (12 atoms): 838 to 1,148 s each on 32 vCPUs (AMD EPYC).", "a molecule's r²SCAN+rVV10 relaxation in VASP, and its single points in the other functionals (3 atoms): 457 s on 16 vCPUs (AMD EPYC).", "a crystal's r²SCAN+rVV10 relaxation in VASP, with steps from PET-MAD, 2 runs (12 atoms): 330 to 446 s each on 8 vCPUs (Intel Xeon)."]}